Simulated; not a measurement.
{"title": "A matched pair for the selective deposition of HfO₂: HfCl₄, with no inhibitor, on Cu(110) and on SiO₂", "precursor": "HfCl₄ [hafnium tetrachloride]", "series": ["Selective deposition: HfCl₄ [hafnium tetrachloride], with no inhibitor, on two surfaces. The first is each member in turn, and the second is amorphous SiO₂ with 4.1 OH per nm²", "Selective deposition: each precursor, with no inhibitor, on two surfaces. The first is bare Cu(110), and the second is amorphous SiO₂ with 4.1 OH per nm²"], "method": "Plane-wave PAW DFT, on periodic slabs. Learned potentials quenched any glass and proposed the poses and paths, and r²SCAN+rVV10 refined the lowest, so it gives the structures, bond lengths and charges. The other functionals' energies are single points on those structures, with hybrids only where the slab has a gap. A lower pose or path may exist, and only a few sorts of first reaction were searched.", "known_errors": "Such calculations failed our test of whether they predict a measured selectivity. A kinetic rule, which we fixed beforehand, turned their energies into a call of growth on one surface, on the other, or with no selectivity. It was right for 22 of 50 published cases (44%), where always saying “no selectivity” is right for 25. Of the 25 selective cases it got 6 and had 3 backwards, and it called 9 of the other 25 selective. Where all the functionals agreed it was right for 19 of 38. On 24 further cases it got 11, as does that same guess. This tests the slabs, the energies and that rule together, and says nothing of any one energy's accuracy. The simpler comparisons of rates that are given here weren't tested themselves, and neither they nor the methods' agreement should be read as a forecast of whether or where a film grows. Each surface is one small, ideal patch, which is taken to stay as it is. A rate is that of the most reactive site that was found, however scarce, so a face with few such sites can seem as reactive as one with many. Steps, grain boundaries, dirt, later reactions, the precursor's decomposition in the gas and the growth of nuclei are left out, so a ratio of first steps' rates isn't a film's selectivity. This method's transition states missed our check against measurements: r²SCAN+rVV10 put 18 of 19, mostly of small molecules on silicon and metals, lower against the gas than experiments do, and was off by 0.38 eV on average (76% of their mean size, or 3.7 decades in a rate at 250 °C), and rev-vdW-DF2 by 0.30 eV (59%). A second check judged r²SCAN+rVV10's mean errors by pass marks that we fixed beforehand. Its measurements are mostly of small molecules, and its desorptions mostly of weakly bound ones, near 200 K. The 55 free-energy barriers to desorption from metals were 22% off, mostly too high, which passes, but is no better than guessing one value for all (rev-vdW-DF2 was 30% off, mostly too low, and misses). Without Au and Ag r²SCAN+rVV10's error is 32%, which would miss. The 31 on bare oxides and graphite were 18% off, which passes (rev-vdW-DF2 was 29% off, and misses). The 20 prefactors of desorption were 1.5 decades off, mostly too high, which only just passes, but is no better than guessing one value for all. The 16 free-energy barriers to a first reaction on metals were 26% off, mostly too low, which misses (rev-vdW-DF2 was 26% off, mostly too low, and misses). The 14 free-energy barriers to a layer's decomposition on metals were 51% off, mostly too high, which misses, and is no better than guessing one value for all (rev-vdW-DF2 was 50% off, and misses). The worst was four times too high, in a perfect layer that left its fragments no free site, and 3 more layers gave no value. The 10 chances that a precursor reacts at a collision were 4.2 decades off, too high in 8, which misses, and is no better than guessing one value for all (rev-vdW-DF2 was 4.0 decades off, too high in 8, and misses). About half of those references are our estimates from the dose that saturates a face, whereas the calculation is for its best site. The 12 chances that H₂ or CH₄ reacts at a collision with a metal were 1.6 decades off, too high in 12, which passes (rev-vdW-DF2 was 1.0 decades off, too high in 10, and passes). The 43 full layers' densities were 27% off, which misses. On metals the outcome was right for 42 of 43 molecules that react on heating, and 18 of 27 that leave whole, which misses. Another 5 of its slowest cases hadn't ended. No rate was checked for a precursor of Mo, Ru or Hf, on a native oxide, or for any precursor on a layer. The SiO₂ slab isn't in its lowest form. The values here count from the slab as it was prepared, unless they say otherwise.", "definitions": "Energies are electronic ones, in eV, with no zero-point term. A binding energy, a top and a reaction energy count from the surface and the molecule apart, and are negative where they lie lower. A reaction's top is its highest saddle, or what stands in for one, and its products may lie higher still. Its barrier is that top above the whole molecule's bound state, as it's given. No barrier was searched between that state and the gas or a path's start, so the desorption barrier is taken as the binding's size. A reaction's values are those of the site where its path was followed, and its product may lie lower at another. A table of the fastest reaction's rates takes each method's own fastest at each temperature. A star marks what is bound to the surface, and ·H a molecule or ligand that has taken up a hydrogen.", "rates": {"about": "Rates are by transition-state theory, from each named method's energies on r²SCAN+rVV10's structures, with a value for each temperature. The spread is the range of the methods' logarithms. rev-vdW-DF2 and optB88-vdW are close kin, so their agreement shows little. Gases are ideal, with their translation, rigid rotation, symmetry number and spin. Calculated vibrations are r²SCAN+rVV10's harmonic ones, of the whole molecule and of the surface's light atoms that it engages. A small imaginary one counts as real, and any under 50 cm⁻¹ is raised to that. Every site is taken to cover 0.2 nm², to match the calculated one, to ignore its neighbours and to trap each molecule that strikes it while it's empty. Desorption follows from that by detailed balance. “At once” marks a constant over kT/h, about 10¹³ s⁻¹, where this theory fails and no spread is given. A reaction's rate is how fast an unreacted site is converted for good, if that were its only reaction. A product can fall back until its by-product leaves, or until a further step uses it up, which is assumed to take a second. Only the time that a site spends unreacted is counted, so a rate can exceed that step's. The rate includes the wait for a molecule, so it can't exceed the collisions, and methods that all reach that limit may still differ on the barrier. Tunnelling, other conformers and a weakly bound molecule's free gliding are left out, so the spread isn't the whole error. These are single steps on an ideal face, and not rates of growth.", "celsius": [150, 250, 350], "pressures_Pa": {"precursor": 10}}, "surfaces": {"Cu(110)": {"is": "bare Cu(110)", "work_function_eV": {"r²SCAN+rVV10": 4.54}}, "SiO₂": {"is": "amorphous SiO₂ with 4.1 OH per nm²", "note": "This is one patch of 1.5 nm² of one glass, whose sites differ from each other and from other patches'. It has strained small rings, and hollows about 5 Å deep.", "slab's_band_edges_from_the_vacuum_eV": {"r²SCAN+rVV10": {"highest_filled": -8.15, "lowest_empty": -1.93}, "HSE06-D3(BJ)": {"highest_filled": -9.09, "lowest_empty": -1.75}}}}, "precursor_on_the_clean_surfaces": {"Cu(110)": {"cell": "1.08 nm², 72 atoms before the gas, 4×4 k-points and 510 eV", "whole_molecule": {"held_by": "5 bonds between its Hf and the face's Cu and 4 bonds between its Cl and the face's Cu", "shortest_distances_Å": {"its Hf to the face's Cu": 2.73, "its Cl to the face's Cu": 2.32}, "its_most_stretched_bond": "Hf–Cl, by 7%", "bader_charge_of_the_bound_molecule_e": -0.41, "binding_energy_eV": {"r²SCAN+rVV10": -2.57, "rev-vdW-DF2": -1.79, "optB88-vdW": -1.75, "spread": "0.82 eV (32%)"}, "vibrations": "calculated", "desorption": {"log10_prefactor_per_second_at_250_C": 17.4, "log10_rate_constant_per_second": {"r²SCAN+rVV10": [-12.0, -6.3, -2.5], "rev-vdW-DF2": [-2.6, 1.2, 3.8], "optB88-vdW": [-2.2, 1.6, 4.1], "spread": [9.8, 7.9, 6.6]}}}, "fastest_reaction_by_r²SCAN+rVV10_at_250_C": {"equation": "HfCl₄ → HfCl₃* + Cl*", "doubts": ["Some of these results are doubtful; see the notes after them."], "sort": "scission of its Hf–Cl bond", "lengths_at_its_top_Å": {"Hf–Cl, parting": 4.14}, "bader_charge_of_the_gas's_atoms_at_its_end_e": -0.31, "barrier_eV": {"r²SCAN+rVV10": 0.65, "rev-vdW-DF2": 0.57, "optB88-vdW": 0.54, "spread": "0.11 eV (17%)"}, "top_eV": {"r²SCAN+rVV10": -1.93, "rev-vdW-DF2": -1.22, "optB88-vdW": -1.21, "spread": "0.72 eV (37%)"}, "reaction_energy_eV": {"r²SCAN+rVV10": -2.03, "rev-vdW-DF2": -1.36, "optB88-vdW": -1.36, "spread": "0.67 eV (33%)"}, "vibrations": "calculated", "log10_prefactor_per_second_at_250_C": 13.2, "notes_on_the_results": {"doubts": ["By r²SCAN+rVV10 at 250 °C its product mostly falls back, so its rate rests on the assumed further step, and would be higher if that is quicker, as when its parts move apart on the metal or one of them desorbs.", "Its saddle is very loose, or another motion's.", "Its reaction energy is that of a lower form of the product, to which no way was calculated."]}}, "log10_rate_of_the_fastest_reaction_per_site_per_second": {"r²SCAN+rVV10": [-5.2, -3.9, -3.1], "rev-vdW-DF2": [-3.9, -2.9, -2.4], "optB88-vdW": [-3.5, -2.6, -2.3], "spread": [1.7, 1.3, 0.8]}}, "SiO₂": {"cell": "1.45 nm², 101 atoms before the gas, 1×1 k-points and 540 eV", "whole_molecule": {"held_by": "2 bonds between its Hf and the face's O and 2 hydrogen bonds between its Cl and the face's H", "shortest_distances_Å": {"its Hf to the face's O": 2.32, "its Cl to the face's H": 2.36}, "its_most_stretched_bond": "Hf–Cl, by 6%", "bader_charge_of_the_bound_molecule_e": -0.04, "binding_energy_eV": {"r²SCAN+rVV10": -1.32, "rev-vdW-DF2": -1.03, "optB88-vdW": -1.28, "HSE06-D3(BJ)": -1.36, "ωB97M-V": -1.44, "spread": "0.41 eV (31%)"}, "vibrations": "calculated", "desorption": {"log10_prefactor_per_second_at_250_C": 17.4, "log10_rate_constant_per_second": {"r²SCAN+rVV10": [3.0, 5.7, 7.6], "rev-vdW-DF2": [6.4, 8.5, 9.9], "optB88-vdW": [3.5, 6.2, 8.0], "HSE06-D3(BJ)": [2.5, 5.4, 7.3], "ωB97M-V": [1.6, 4.6, 6.7], "spread": [4.8, 3.9, 3.2]}}}, "fastest_reaction_by_r²SCAN+rVV10_at_250_C": {"equation": "O–H* + HfCl₄ → O–HfCl₃* + HCl", "sort": "exchange of its Cl with the face's O–H", "lengths_at_its_top_Å": {"O–H, parting": 1.39, "H–Cl, forming": 1.43, "Hf–O, forming": 2.1}, "barrier_eV": {"r²SCAN+rVV10": 0.59, "rev-vdW-DF2": 0.57, "optB88-vdW": 0.59, "HSE06-D3(BJ)": 0.63, "ωB97M-V": 0.72, "spread": "0.15 eV (25%)"}, "top_eV": {"r²SCAN+rVV10": -0.73, "rev-vdW-DF2": -0.47, "optB88-vdW": -0.69, "HSE06-D3(BJ)": -0.73, "ωB97M-V": -0.72, "spread": "0.26 eV (36%)"}, "reaction_energy_with_the_by_product_in_the_gas_eV": {"r²SCAN+rVV10": -0.56, "rev-vdW-DF2": -0.43, "optB88-vdW": -0.59, "HSE06-D3(BJ)": -0.66, "ωB97M-V": -0.67, "spread": "0.24 eV (43%)"}, "desorption_barrier_of_the_by_product_eV": {"r²SCAN+rVV10": 0.5, "rev-vdW-DF2": 0.4, "optB88-vdW": 0.49, "HSE06-D3(BJ)": 0.43, "ωB97M-V": 0.49, "spread": "0.10 eV (20%)"}, "vibrations": "calculated", "log10_prefactor_per_second_at_250_C": 12.5}, "log10_rate_of_the_fastest_reaction_per_site_per_second": {"r²SCAN+rVV10": [4.2, 4.1, 4.0], "rev-vdW-DF2": [4.1, 3.7, 3.1], "optB88-vdW": [4.2, 4.1, 4.0], "HSE06-D3(BJ)": [4.2, 4.1, 4.0], "ωB97M-V": [4.1, 4.1, 4.0], "spread": [0.1, 0.4, 0.9]}}}, "comparison": {"about": "These are calculated steps on ideal slabs, and no forecast of whether or where a film grows, even where the methods agree. A rule that we built on such steps called 22 of 50 published cases of selective deposition rightly (44%), where always saying “no selectivity” gets 25. What follows comes from the same states as the rates above. The precursor's uptake is how often an empty site gains it for at least a second. Where the bound molecule stays that long, every collision is assumed to count, less any that a calculated saddle before that state turns back. Otherwise it's the collisions times the chance of its likeliest reaction that leaves its central atom there. It has a range where a product can fall back or carry that atom off, or where the whole molecule, if it ignored its neighbours, would fill most sites but leaves within a second, as the further step that uses that state up takes a second or no time. Where r²SCAN+rVV10 has a by-product leave within that second, its calculated exit is the further step, and gives no range.", "log10_of_the_precursor's_uptake_on_Cu(110)_over_that_on_SiO₂": {"r²SCAN+rVV10": [0.0, 0.0, 0.0], "rev-vdW-DF2": [0.1, "-3.7 to 0.4", "-5.0 to 1.0"], "optB88-vdW": [0.0, "-4.2 to 0.0", "-6.0 to 0.1"], "spread": [0.1, 4.2, 6.0]}, "at_250_C": "By r²SCAN+rVV10, on Cu(110) the precursor binds by 2.6 eV and stays, and is assumed to be taken up at every collision, which is an upper limit, as any barrier on its way in is left out. On SiO₂ the precursor is taken up by reacting (O–H* + HfCl₄ → O–HfCl₃* + HCl), at about 10^4 s⁻¹. Its calculated uptake is within tenfold on the two by r²SCAN+rVV10, but left undecided between the two by rev-vdW-DF2 and optB88-vdW. It's over 1 s⁻¹ on both by r²SCAN+rVV10."}, "run_times": {"about": "Measured hours of all the calculations that this pair draws on, most of which other records share. A card is a GPU.", "programs": ["dft", "dft", "PET-MAD-S 1.6.0", "simple-dftd3 1.7"], "r²SCAN+rVV10": {"core_hours": 203.24}, "rev-vdW-DF2": {"core_hours": 28.11}, "optB88-vdW": {"core_hours": 26.31}, "HSE06-D3(BJ)": {"core_hours": 0.09, "card_hours": 0.02}, "ωB97M-V": {"core_hours": 0.2, "card_hours": 0.05}, "searches, and other runs": {"core_hours": 70.02, "card_hours": 0.04}}}